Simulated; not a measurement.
{"material": "amorphous In₂Si₂O₇ on GaSb", "family": "amorphous insulators on silicon, germanium and other cubic channels", "design": {"channel": "GaSb", "host": "Si", "guest": "In", "share": 0.5, "nitrogen": 0}, "what": "one cell of amorphous In₂Si₂O₇", "formula": "In22O77Si22", "method": "Quenched from the melt with the learned potential PET-MAD, which also gave the vibrations, and relaxed with its cell in r²SCAN (our DFT code). The gap with vibrations is from one snapshot, so its difference from the gap at rest is noisy. A gap is at Γ. It passes over one filled level for every 20 anions, and up to as many empty ones that are spread over fewer than ten atoms. The optical permittivity is from r²SCAN in VASP.", "check_against_measurements": {"summary": "This method failed its check, against internal photoemission from one group on 12 channels and photoemission from seven groups on silicon. Between channels, a change in the insulator's conduction edge over the channel's valence edge was 0.68 eV off (root mean square), where 0.5 was allowed and predicting no change gives 0.70. A change of insulator was 0.69 eV off for electrons, against 0.64, and 0.87 for holes, against 0.92. Without silica, both were about twice as far off as predicting no change. Against internal photoemission, the conduction edges of insulators other than silica lay 0.5 eV too low on silicon, on average, and 0.5 eV too high on germanium. Barriers for holes were 0.7 eV too high on average, and Al₂O₃'s and HfO₂'s on silicon 0.9 to 2.3 eV too high. Nine of the alloy channels weren't compared, SiGe among them. The channel's gap, which the barrier for electrons subtracts, is unchecked, as are the density, the permittivity and the bonds.", "properties": {}}, "caveats": ["By our own rule, a cell is partly crystallised if its cations' strongest Bragg peak is over half a perfect crystal's. Glassy ones have 0.15 to 0.4 of it, and some lie between.", "The hybrid's gaps of these glasses can miss those of real films by about 2 eV either way. Silica's is 9.9 eV against a measured 8.9 (Afanas'ev and Stesmans, 2000)."], "quench_ps": 14.1, "partly_crystallised": false, "density_g_cm3": 4.134, "optical_permittivity_zz": 2.875, "gap_ev": {"r2scan": 2.577, "hse06": 3.683, "dielectric_dependent_pbe0": 5.391, "dielectric_dependent_pbe0_with_vibrations": 5.124}, "cations": {"In": {"anions_around": 5.182, "median_bond_angstrom": 2.156}, "Si": {"anions_around": 4.0, "median_bond_angstrom": 1.627}}, "largest_force_left_ev_angstrom": 0.034, "structure_from_learned_potential": {"lattice_angstrom": [[12.073, 0.0, 0.0], [0.0, 12.073, 0.0], [0.0, 0.0, 12.073]], "sites_fractional": [["O", 0.4961, 0.6, 0.7945], ["O", 0.2544, 0.2713, 0.8121], ["O", 0.1078, 0.5113, 0.873], ["O", 0.9899, 0.6123, 0.716], ["In", 0.9292, 0.517, 0.8824], ["O", 0.8174, 0.8624, 0.8779], ["In", 0.3803, 0.0373, 0.5689], ["O", 0.9571, 0.9253, 0.4623], ["In", 0.2335, 0.4023, 0.9357], ["O", 0.174, 0.4355, 0.5904], ["O", 0.9906, 0.6622, 0.2507], ["O", 0.9914, 0.4723, 0.4736], ["Si", 0.5971, 0.8554, 0.5743], ["O", 0.5941, 0.309, 0.0475], ["In", 0.1124, 0.3221, 0.1986], ["O", 0.4708, 0.3966, 0.6952], ["In", 0.905, 0.0109, 0.848], ["In", 0.573, 0.8153, 0.1498], ["In", 0.2986, 0.3243, 0.6552], ["In", 0.5072, 0.4373, 0.5306], ["Si", 0.7438, 0.7644, 0.9397], ["O", 0.4513, 0.9999, 0.9199], ["Si", 0.1147, 0.1353, 0.5439], ["Si", 0.4611, 0.6123, 0.2971], ["O", 0.7197, 0.7839, 0.0706], ["In", 0.142, 0.6552, 0.9827], ["Si", 0.4793, 0.0502, 0.2858], ["O", 0.5996, 0.1065, 0.2999], ["In", 0.2842, 0.233, 0.3903], ["O", 0.8485, 0.3853, 0.9745], ["O", 0.5075, 0.2065, 0.8735], ["Si", 0.4915, 0.2981, 0.9681], ["O", 0.7626, 0.5784, 0.4421], ["O", 0.0866, 0.9984, 0.8791], ["O", 0.6153, 0.3242, 0.4487], ["O", 0.8906, 0.0797, 0.0151], ["Si", 0.2189, 0.815, 0.6329], ["In", 0.1591, 0.5664, 0.708], ["O", 0.6483, 0.1617, 0.5938], ["O", 0.6269, 0.4829, 0.1933], ["O", 0.4138, 0.7952, 0.8456], ["O", 0.5495, 0.7881, 0.6803], ["Si", 0.295, 0.5524, 0.1168], ["Si", 0.3953, 0.8804, 0.9478], ["O", 0.4122, 0.2893, 0.2619], ["O", 0.2596, 0.6925, 0.657], ["O", 0.7161, 0.2765, 0.2312], ["O", 0.5733, 0.6891, 0.2674], ["O", 0.1196, 0.274, 0.9975], ["O", 0.2406, 0.4287, 0.12], ["O", 0.4232, 0.0947, 0.1713], ["In", 0.1457, 0.1587, 0.8639], ["Si", 0.5212, 0.7315, 0.798], ["O", 0.9756, 0.1823, 0.8331], ["O", 0.8019, 0.0703, 0.2187], ["O", 0.9888, 0.6014, 0.0344], ["O", 0.899, 0.413, 0.7466], ["O", 0.0401, 0.2344, 0.5865], ["O", 0.221, 0.8937, 0.7433], ["O", 0.1963, 0.8493, 0.3306], ["Si", 0.7098, 0.2479, 0.5071], ["Si", 0.1227, 0.4543, 0.4619], ["O", 0.2999, 0.5747, 0.9829], ["O", 0.4987, 0.9181, 0.5086], ["Si", 0.6933, 0.641, 0.54], ["O", 0.4548, 0.4158, 0.9117], ["In", 0.947, 0.2514, 0.9938], ["O", 0.407, 0.0895, 0.7223], ["O", 0.7966, 0.3247, 0.5726], ["O", 0.3902, 0.075, 0.389], ["O", 0.6134, 0.0446, 0.7815], ["O", 0.8135, 0.0983, 0.7201], ["O", 0.1533, 0.3488, 0.3775], ["O", 0.9685, 0.2066, 0.1649], ["O", 0.5924, 0.5701, 0.5838], ["O", 0.0921, 0.8081, 0.5857], ["In", 0.5632, 0.3575, 0.2831], ["Si", 0.6921, 0.0629, 0.6748], ["In", 0.9054, 0.2519, 0.6881], ["Si", 0.3602, 0.2139, 0.1621], ["O", 0.3772, 0.262, 0.0377], ["O", 0.8236, 0.5554, 0.1568], ["O", 0.9296, 0.8993, 0.6926], ["In", 0.8869, 0.7445, 0.7494], ["Si", 0.7259, 0.1554, 0.2877], ["O", 0.657, 0.7641, 0.4962], ["In", 0.7211, 0.5942, 0.2826], ["O", 0.0809, 0.0251, 0.6132], ["O", 0.3023, 0.4824, 0.7773], ["In", 0.7349, 0.3981, 0.0968], ["O", 0.2611, 0.8971, 0.9574], ["O", 0.1277, 0.1116, 0.411], ["O", 0.3722, 0.691, 0.3555], ["In", 0.069, 0.9646, 0.3394], ["Si", 0.9191, 0.0793, 0.1497], ["O", 0.41, 0.5646, 0.1816], ["In", 0.1479, 0.6851, 0.3116], ["O", 0.0905, 0.7787, 0.8806], ["O", 0.7703, 0.1712, 0.4136], ["Si", 0.0083, 0.9146, 0.5836], ["O", 0.4367, 0.8282, 0.0608], ["O", 0.001, 0.4432, 0.188], ["O", 0.6227, 0.7561, 0.8812], ["O", 0.8144, 0.6565, 0.8913], ["Si", 0.1648, 0.8884, 0.8643], ["O", 0.2478, 0.1627, 0.5717], ["O", 0.4986, 0.5065, 0.3697], ["O", 0.7887, 0.6491, 0.6367], ["In", 0.3652, 0.8533, 0.3891], ["O", 0.6908, 0.9451, 0.6104], ["Si", 0.4365, 0.4814, 0.7938], ["In", 0.889, 0.5036, 0.5996], ["O", 0.2074, 0.6499, 0.1521], ["O", 0.0024, 0.985, 0.1885], ["O", 0.2348, 0.1991, 0.2093], ["Si", 0.4923, 0.0841, 0.8235], ["O", 0.4915, 0.9161, 0.2756], ["O", 0.2896, 0.89, 0.5443], ["O", 0.1847, 0.5627, 0.4157], ["O", 0.3783, 0.3249, 0.5035], ["Si", 0.9593, 0.5667, 0.1632]]}, "structure_after_r2scan": {"lattice_angstrom": [[12.302, -0.239, 0.072], [-0.239, 11.987, 0.004], [0.072, 0.004, 11.925]], "sites_fractional": [["O", 0.4914, 0.6075, 0.7941], ["O", 0.2553, 0.2647, 0.8152], ["O", 0.1099, 0.5013, 0.878], ["O", 0.9879, 0.6064, 0.7278], ["In", 0.9326, 0.5107, 0.8852], ["O", 0.8176, 0.8513, 0.8943], ["In", 0.3765, 0.0383, 0.5659], ["O", 0.9582, 0.9113, 0.469], ["In", 0.2354, 0.398, 0.9367], ["O", 0.1728, 0.4223, 0.5971], ["O", 0.9952, 0.6514, 0.2513], ["O", 0.9948, 0.4633, 0.4789], ["Si", 0.5994, 0.8589, 0.5751], ["O", 0.5878, 0.3133, 0.0504], ["In", 0.1177, 0.3133, 0.1988], ["O", 0.4732, 0.4031, 0.6969], ["In", 0.9028, 0.0046, 0.8543], ["In", 0.5619, 0.8172, 0.1448], ["In", 0.3071, 0.316, 0.6573], ["In", 0.5125, 0.4431, 0.5308], ["Si", 0.7425, 0.7485, 0.95], ["O", 0.4038, 0.0262, 0.8808], ["Si", 0.1098, 0.131, 0.5392], ["Si", 0.46, 0.6149, 0.2968], ["O", 0.7153, 0.7539, 0.0876], ["In", 0.1447, 0.6504, 0.9844], ["Si", 0.4754, 0.0486, 0.2854], ["O", 0.5968, 0.1008, 0.3001], ["In", 0.2873, 0.2366, 0.3906], ["O", 0.8505, 0.3745, 0.9739], ["O", 0.5135, 0.2216, 0.8667], ["Si", 0.4893, 0.3049, 0.968], ["O", 0.7592, 0.6031, 0.4052], ["O", 0.0884, 0.9905, 0.8941], ["O", 0.6183, 0.331, 0.4494], ["O", 0.8884, 0.0756, 0.0199], ["Si", 0.2136, 0.8155, 0.6426], ["In", 0.157, 0.557, 0.7107], ["O", 0.6519, 0.1737, 0.6015], ["O", 0.6285, 0.4934, 0.1799], ["O", 0.4236, 0.8076, 0.8437], ["O", 0.5712, 0.7895, 0.6891], ["Si", 0.2985, 0.5528, 0.1149], ["Si", 0.3936, 0.9014, 0.9351], ["O", 0.4191, 0.2913, 0.261], ["O", 0.253, 0.6934, 0.6663], ["O", 0.7118, 0.2773, 0.229], ["O", 0.5675, 0.6985, 0.2662], ["O", 0.1216, 0.2671, 0.0027], ["O", 0.2517, 0.4241, 0.1195], ["O", 0.4233, 0.0949, 0.1709], ["In", 0.1453, 0.1511, 0.8691], ["Si", 0.5267, 0.7374, 0.8051], ["O", 0.9807, 0.1735, 0.833], ["O", 0.7958, 0.0714, 0.2211], ["O", 0.9869, 0.6072, 0.031], ["O", 0.9056, 0.4036, 0.7493], ["O", 0.0297, 0.2252, 0.5756], ["O", 0.2236, 0.8989, 0.7515], ["O", 0.1938, 0.8421, 0.332], ["Si", 0.7102, 0.257, 0.5076], ["Si", 0.1234, 0.4464, 0.4691], ["O", 0.3004, 0.5801, 0.9805], ["O", 0.4923, 0.9116, 0.5203], ["Si", 0.706, 0.6493, 0.519], ["O", 0.4513, 0.4231, 0.9159], ["In", 0.9512, 0.2483, 0.9974], ["O", 0.4179, 0.1408, 0.6908], ["O", 0.8017, 0.3311, 0.5717], ["O", 0.3897, 0.0757, 0.3902], ["O", 0.5916, 0.0451, 0.7733], ["O", 0.8022, 0.099, 0.7365], ["O", 0.1554, 0.3463, 0.378], ["O", 0.972, 0.2007, 0.1711], ["O", 0.6148, 0.5691, 0.5759], ["O", 0.0873, 0.805, 0.6027], ["In", 0.5683, 0.3684, 0.2806], ["Si", 0.6857, 0.0693, 0.6784], ["In", 0.9057, 0.2444, 0.688], ["Si", 0.3645, 0.2137, 0.1628], ["O", 0.3775, 0.2576, 0.0345], ["O", 0.8349, 0.5331, 0.1595], ["O", 0.9248, 0.8971, 0.7016], ["In", 0.8839, 0.7355, 0.7521], ["Si", 0.7203, 0.1563, 0.2879], ["O", 0.66, 0.7733, 0.4936], ["In", 0.7237, 0.625, 0.2425], ["O", 0.0799, 0.0228, 0.6185], ["O", 0.3027, 0.4792, 0.7768], ["In", 0.7343, 0.3953, 0.0932], ["O", 0.2636, 0.8825, 0.9656], ["O", 0.1226, 0.1018, 0.4066], ["O", 0.3701, 0.6857, 0.3594], ["In", 0.066, 0.951, 0.3395], ["Si", 0.9147, 0.0746, 0.1564], ["O", 0.4131, 0.5746, 0.1753], ["In", 0.1477, 0.674, 0.3161], ["O", 0.0917, 0.7719, 0.8822], ["O", 0.764, 0.1766, 0.414], ["Si", 0.0068, 0.9097, 0.5918], ["O", 0.4683, 0.8935, 0.0417], ["O", 0.0209, 0.4389, 0.1651], ["O", 0.6195, 0.7507, 0.9], ["O", 0.8039, 0.642, 0.8919], ["Si", 0.1656, 0.8843, 0.874], ["O", 0.2405, 0.1641, 0.5649], ["O", 0.4952, 0.5078, 0.3665], ["O", 0.8076, 0.6527, 0.6113], ["In", 0.3586, 0.8477, 0.3943], ["O", 0.6895, 0.9572, 0.6044], ["Si", 0.4339, 0.4858, 0.7951], ["In", 0.8894, 0.4973, 0.6022], ["O", 0.2101, 0.6436, 0.1553], ["O", 0.9875, 0.9751, 0.195], ["O", 0.2411, 0.1975, 0.2131], ["Si", 0.4809, 0.1084, 0.8035], ["O", 0.4787, 0.9131, 0.2764], ["O", 0.2818, 0.8905, 0.5476], ["O", 0.1851, 0.5616, 0.4305], ["O", 0.3805, 0.3314, 0.502], ["Si", 0.966, 0.5573, 0.1595]]}, "run_times": ["r²SCAN and HSE06 on the channel's crystal in our DFT code (8 atoms): 64 s on 16 vCPUs (AMD EPYC).", "melt, quench and vibrations of the glass with PET-MAD, 6 runs (121 atoms): 1,505 to 3,036 s each on 4 vCPUs (AMD EPYC, Intel Xeon).", "r²SCAN relaxation of the glass in our DFT code, 6 runs (121 atoms): 483 to 802 s each on 16 vCPUs (AMD EPYC, Intel Xeon).", "levels of the glass in our DFT code, once with HSE06 and twice with dielectric-dependent PBE0, 6 runs (121 atoms): 249 to 633 s each on 16 vCPUs (AMD EPYC, Intel Xeon).", "melt and quench of the insulator on the channel with PET-MAD, 10 runs (276 atoms): 669 to 1,914 s each on 16 vCPUs (AMD EPYC, Intel Xeon).", "r²SCAN relaxation of the stack in our DFT code, 10 runs (276 atoms): 491 to 1,558 s each on 16 vCPUs (AMD EPYC, Intel Xeon)."]}